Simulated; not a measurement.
{"formula": "PaPdGeH", "space_group": "P3m1", "property": "band gap", "method": {"name": "HSE06, without phonons or spin–orbit coupling, but for the values that name the coupling", "program": "dft", "known_error": "In our three tests on gaps that end in an empty f level, HSE06 without spin–orbit coupling lay 0 to 1.1 eV above the measured optical gap."}, "notes": ["HSE06's band edges were sought on its k-mesh, at points where the ground state's bands lie at or near their edges, and where its own levels pointed to a narrower gap. So a place that symmetry doesn't fix is usually taken from those bands, and is only rough.", "The change that spin–orbit coupling makes to the gap is from HSE06 made self-consistent with it.", "Coordinates of k are in the reciprocal axes of the conventional cell.", "The remaining notes are on the crystal's structure and ground state.", "Few compounds of Pa have been made, so a missing competing phase is likelier than usual.", "The ground state's two gaps alone don't show whether spin–orbit coupling has inverted the bands."], "caution": "Some of these results are doubtful; see the notes after them.", "structure": {"cell": {"a": 4.244, "c": 4.003}, "sites": [["Pa", "1a", 0, 0, 0], ["Pd", "1b", "1/3", "2/3", 0.4371], ["Ge", "1c", "2/3", "1/3", 0.5531], ["H", "1b", "1/3", "2/3", 0.9953]], "relaxed_in": "r²SCAN", "starting_structure": "a calculated one from the Alexandria database"}, "values": {"band_gap_eV": 0.35, "gap_type": "indirect", "valence_top_at": "M", "conduction_bottom_at": "near k = (0, 0.11, 0.13)", "least_direct_gap_eV": 0.58, "least_direct_gap_at": "near k = (0.24, 0, 0.12)", "band_gap_with_spin_orbit_eV": 0.32, "least_direct_gap_with_spin_orbit_eV": 0.47}, "ground_state": {"method": "r²SCAN", "program": "dft", "energy_above_hull_meV_per_atom": 0, "band_gap_eV": 0.21, "band_gap_with_spin_orbit_eV": 0.12, "magnetic_order": "none"}, "notes_on_the_results": {"notes": ["In so narrow a gap the coupling may have inverted the bands, which this calculation doesn't check."]}, "run_times": {"this_property": ["HSE06 single point with band energies, 3 runs (4 atoms, 336 k-points): from 1.7 min (bands at 12 k-points) to 2.4 min (bands at 11 k-points) on 16 vCPUs (Intel Xeon), summing to 6.4 min.", "HSE06 single point (4 atoms, 336 k-points): 26 s on 16 vCPUs (Intel Xeon).", "HSE06+SOC single point with band energies, 4 runs (4 atoms, 336 k-points): from 6.5 min (bands at 4 k-points) to 29 min (bands at 21 k-points) on 16 vCPUs (Intel Xeon), summing to 61 min.", "Together these used 18 vCPU-hours."]}}